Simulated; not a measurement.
{"material": "amorphous Mg₀.₇Si₀.₃O₀.₉₅N₀.₂₄ on GaN", "family": "amorphous insulators on GaN and silicon carbide", "design": {"channel": "GaN", "host": "Mg", "guest": "Si", "share": 0.3, "nitrogen": 0.2}, "what": "one periodic stack of amorphous Mg₀.₇Si₀.₃O₀.₉₅N₀.₂₄ and GaN(0001), with two interfaces", "formula": "Ga120Mg44H18N136O67Si19", "method": "Quenched from the melt with the learned potential PET-MAD, and partly relaxed in r²SCAN with the channel's inner planes held. The barriers use this stack's line-up, HSE06 edges for the channel, and dielectric-dependent PBE0 edges for the vibrating glass. The channel is two mirrored halves, whose backs are capped with hydrogen and face each other across a gap.", "check_against_measurements": {"summary": "Barriers for holes were compared with 18 photoemission values from three groups, mostly of simple oxides on GaN. A change of insulator within one group's values was 0.63 eV off, against 1.03 eV for predicting no change, but among the metal oxides alone it was hardly better than predicting no change. Barriers for electrons failed the same check (1.6 eV off, no better than no change), and oxynitrides, the interface's own dipole and the other properties are unchecked.", "properties": {"barrier for holes": {"bar": "missed, with an error in a change of 0.63 eV, where 0.5 was allowed and predicting no change gives 1.03", "least_change_taken_as_resolved": "0.65 eV"}}, "failed": {"barrier for electrons": "an error in a change of 1.63 eV, against a bar of 0.50 and 1.60 for predicting no change"}}, "known_limit": "Against 12 measured cases on GaN and SiC, ten of this method's conduction edges were within about 0.8 eV, as often high as low. MgO's was about 3 eV too low, and that of an oxide of Al and Ti 1.5 eV too high. So a change in the barrier for electrons between insulators was no better than predicting none.", "caveats": ["By our own rule, a cell is partly crystallised if its cations' strongest Bragg peak is over half a perfect crystal's. Glassy ones have 0.15 to 0.4 of it, and some lie between.", "The hybrid's gaps of these glasses can miss those of real films by about 2 eV either way. Silica's is 9.9 eV against a measured 8.9 (Afanas'ev and Stesmans, 2000), and MgO's barriers on GaN are 2.3 eV for holes and 0.1 for electrons, against a measured 1.2 and 2.8 (Supardan and colleagues, 2019)."], "why_null": "On GaN, this method put the conduction edge about 3 eV too low for MgO, and 1.5 eV too high for an oxide of Al and Ti, so it gives no barrier for electrons for insulators like those.", "against_photoemission": "This very pair wasn't compared. In the check's MgO on GaN, the insulator's conduction edge over the channel's valence edge is 2.91 eV below one group's measured value, and the barrier for holes is 1.12 eV above one group's measured value. Nitrogen moves the valence edge, and this design may miss by another amount.", "quench_ps": 13.8, "partly_crystallised": false, "strongest_bragg_peak_of_the_cations": 0.239, "barriers_ev": {"electrons": null, "holes": -0.367}, "r2scan_gap_at_one_k_point_ev": 0.695, "largest_force_left_ev_angstrom": 0.076, "structure_from_learned_potential": {"lattice_angstrom": [[9.567, 5.524, 0.0], [-9.567, 5.524, 0.0], [0.0, 0.0, 48.184]], "sites_fractional": [["Ga", 0.9973, 0.4994, 0.5806], ["Ga", 0.1676, 0.8294, 0.582], ["Ga", 0.0038, 0.9991, 0.5791], ["Ga", 0.1671, 0.3283, 0.5813], ["Ga", 0.3286, 0.6612, 0.5821], ["Ga", 0.3363, 0.1637, 0.58], ["Ga", 0.5008, 0.4971, 0.5837], ["Ga", 0.6705, 0.8335, 0.5831], ["Ga", 0.5007, 0.0029, 0.5813], ["Ga", 0.6689, 0.3317, 0.5818], ["Ga", 0.8339, 0.6664, 0.5796], ["Ga", 0.8308, 0.1622, 0.5809], ["N", 0.165, 0.6634, 0.5685], ["N", 0.3293, 0.9942, 0.5679], ["N", 0.1693, 0.1665, 0.5673], ["N", 0.3333, 0.4975, 0.5696], ["N", 0.4992, 0.8299, 0.571], ["N", 0.5015, 0.3323, 0.5689], ["N", 0.6652, 0.6654, 0.5694], ["N", 0.8355, 0.9981, 0.5682], ["N", 0.6686, 0.1665, 0.5674], ["N", 0.8348, 0.5003, 0.5675], ["N", 0.0031, 0.8312, 0.5684], ["N", 0.0005, 0.3328, 0.5705], ["Ga", 0.1666, 0.6666, 0.5278], ["Ga", 0.3326, 0.9991, 0.5277], ["Ga", 0.1674, 0.167, 0.5273], ["Ga", 0.3339, 0.4997, 0.5286], ["Ga", 0.5002, 0.8331, 0.529], ["Ga", 0.5006, 0.3337, 0.5283], ["Ga", 0.6658, 0.6664, 0.5285], ["Ga", 0.8331, 0.9995, 0.5278], ["Ga", 0.6667, 0.1671, 0.5277], ["Ga", 0.8332, 0.4995, 0.5274], ["Ga", 0.001, 0.8329, 0.5277], ["Ga", 0.0, 0.3331, 0.5284], ["N", 0.0, 0.5, 0.5151], ["N", 0.1667, 0.8333, 0.5151], ["N", 0.0, 0.0, 0.5151], ["N", 0.1667, 0.3333, 0.5151], ["N", 0.3333, 0.6667, 0.5151], ["N", 0.3333, 0.1667, 0.5151], ["N", 0.5, 0.5, 0.5151], ["N", 0.6667, 0.8333, 0.5151], ["N", 0.5, 0.0, 0.5151], ["N", 0.6667, 0.3333, 0.5151], ["N", 0.8333, 0.6667, 0.5151], ["N", 0.8333, 0.1667, 0.5151], ["Ga", 0.0, 0.5, 0.4745], ["Ga", 0.1667, 0.8333, 0.4745], ["Ga", 0.0, 0.0, 0.4745], ["Ga", 0.1667, 0.3333, 0.4745], ["Ga", 0.3333, 0.6667, 0.4745], ["Ga", 0.3333, 0.1667, 0.4745], ["Ga", 0.5, 0.5, 0.4745], ["Ga", 0.6667, 0.8333, 0.4745], ["Ga", 0.5, 0.0, 0.4745], ["Ga", 0.6667, 0.3333, 0.4745], ["Ga", 0.8333, 0.6667, 0.4745], ["Ga", 0.8333, 0.1667, 0.4745], ["N", 0.1667, 0.6667, 0.4612], ["N", 0.3333, 1.0, 0.4612], ["N", 0.1667, 0.1667, 0.4612], ["N", 0.3333, 0.5, 0.4612], ["N", 0.5, 0.8333, 0.4612], ["N", 0.5, 0.3333, 0.4612], ["N", 0.6667, 0.6667, 0.4612], ["N", 0.8333, 1.0, 0.4612], ["N", 0.6667, 0.1667, 0.4612], ["N", 0.8333, 0.5, 0.4612], ["N", 0.0, 0.8333, 0.4612], ["N", 1.0, 0.3333, 0.4612], ["Ga", 0.1667, 0.6667, 0.4206], ["Ga", 0.3333, 1.0, 0.4206], ["Ga", 0.1667, 0.1667, 0.4206], ["Ga", 0.3333, 0.5, 0.4206], ["Ga", 0.5, 0.8333, 0.4206], ["Ga", 0.5, 0.3333, 0.4206], ["Ga", 0.6667, 0.6667, 0.4206], ["Ga", 0.8333, 1.0, 0.4206], ["Ga", 0.6667, 0.1667, 0.4206], ["Ga", 0.8333, 0.5, 0.4206], ["Ga", 0.0, 0.8333, 0.4206], ["Ga", 1.0, 0.3333, 0.4206], ["N", 0.0, 0.5, 0.4073], ["N", 0.1667, 0.8333, 0.4073], ["N", 0.0, 0.0, 0.4073], ["N", 0.1667, 0.3333, 0.4073], ["N", 0.3333, 0.6667, 0.4073], ["N", 0.3333, 0.1667, 0.4073], ["N", 0.5, 0.5, 0.4073], ["N", 0.6667, 0.8333, 0.4073], ["N", 0.5, 0.0, 0.4073], ["N", 0.6667, 0.3333, 0.4073], ["N", 0.8333, 0.6667, 0.4073], ["N", 0.8333, 0.1667, 0.4073], ["Ga", 0.0, 0.5, 0.3667], ["Ga", 0.1667, 0.8333, 0.3667], ["Ga", 0.0, 0.0, 0.3667], ["Ga", 0.1667, 0.3333, 0.3667], ["Ga", 0.3333, 0.6667, 0.3667], ["Ga", 0.3333, 0.1667, 0.3667], ["Ga", 0.5, 0.5, 0.3667], ["Ga", 0.6667, 0.8333, 0.3667], ["Ga", 0.5, 0.0, 0.3667], ["Ga", 0.6667, 0.3333, 0.3667], ["Ga", 0.8333, 0.6667, 0.3667], ["Ga", 0.8333, 0.1667, 0.3667], ["N", 0.1667, 0.6667, 0.3534], ["N", 0.3333, 1.0, 0.3534], ["N", 0.1667, 0.1667, 0.3534], ["N", 0.3333, 0.5, 0.3534], ["N", 0.5, 0.8333, 0.3534], ["N", 0.5, 0.3333, 0.3534], ["N", 0.6667, 0.6667, 0.3534], ["N", 0.8333, 1.0, 0.3534], ["N", 0.6667, 0.1667, 0.3534], ["N", 0.8333, 0.5, 0.3534], ["N", 0.0, 0.8333, 0.3534], ["N", 1.0, 0.3333, 0.3534], ["H", 0.3333, 1.0, 0.3322], ["H", 0.1667, 0.1667, 0.3322], ["H", 0.3333, 0.5, 0.3322], ["H", 0.5, 0.8333, 0.3322], ["H", 0.6667, 0.6667, 0.3322], ["H", 0.6667, 0.1667, 0.3322], ["H", 0.8333, 0.5, 0.3322], ["H", 0.0, 0.8333, 0.3322], ["H", 1.0, 0.3333, 0.3322], ["Ga", 0.9954, 0.4989, 0.0065], ["Ga", 0.1648, 0.8371, 0.9993], ["Ga", 0.0022, 0.0017, 0.9984], ["Ga", 0.1626, 0.334, 0.9979], ["Ga", 0.3312, 0.6651, 0.0075], ["Ga", 0.3255, 0.1689, 0.999], ["Ga", 0.4988, 0.5012, 0.0004], ["Ga", 0.6708, 0.833, 0.0007], ["Ga", 0.4937, 0.001, 0.9996], ["Ga", 0.6602, 0.3329, 0.9981], ["Ga", 0.8331, 0.6691, 0.9972], ["Ga", 0.8294, 0.1661, 0.0007], ["N", 0.1641, 0.6669, 0.0137], ["N", 0.3315, 0.0029, 0.013], ["N", 0.1621, 0.1697, 0.0136], ["N", 0.33, 0.4987, 0.0142], ["N", 0.4993, 0.835, 0.0118], ["N", 0.4961, 0.3326, 0.013], ["N", 0.666, 0.665, 0.014], ["N", 0.8337, 0.0032, 0.0133], ["N", 0.6616, 0.1653, 0.013], ["N", 0.8285, 0.4997, 0.0125], ["N", 0.9986, 0.8327, 0.0136], ["N", 0.9952, 0.3325, 0.0139], ["Ga", 0.1659, 0.6682, 0.0555], ["Ga", 0.3332, 0.0012, 0.0535], ["Ga", 0.1659, 0.1662, 0.0535], ["Ga", 0.333, 0.4972, 0.0547], ["Ga", 0.5027, 0.836, 0.0544], ["Ga", 0.4992, 0.3325, 0.0534], ["Ga", 0.6671, 0.666, 0.0538], ["Ga", 0.8349, 0.0008, 0.0537], ["Ga", 0.6664, 0.1672, 0.0536], ["Ga", 0.8302, 0.5003, 0.054], ["Ga", 0.9991, 0.8334, 0.0534], ["Ga", 0.9999, 0.3314, 0.0546], ["N", 0.0, 0.5, 0.0672], ["N", 0.1667, 0.8333, 0.0672], ["N", 0.0, 0.0, 0.0672], ["N", 0.1667, 0.3333, 0.0672], ["N", 0.3333, 0.6667, 0.0672], ["N", 0.3333, 0.1667, 0.0672], ["N", 0.5, 0.5, 0.0672], ["N", 0.6667, 0.8333, 0.0672], ["N", 0.5, 0.0, 0.0672], ["N", 0.6667, 0.3333, 0.0672], ["N", 0.8333, 0.6667, 0.0672], ["N", 0.8333, 0.1667, 0.0672], ["Ga", 0.0, 0.5, 0.1078], ["Ga", 0.1667, 0.8333, 0.1078], ["Ga", 0.0, 0.0, 0.1078], ["Ga", 0.1667, 0.3333, 0.1078], ["Ga", 0.3333, 0.6667, 0.1078], ["Ga", 0.3333, 0.1667, 0.1078], ["Ga", 0.5, 0.5, 0.1078], ["Ga", 0.6667, 0.8333, 0.1078], ["Ga", 0.5, 0.0, 0.1078], ["Ga", 0.6667, 0.3333, 0.1078], ["Ga", 0.8333, 0.6667, 0.1078], ["Ga", 0.8333, 0.1667, 0.1078], ["N", 0.1667, 0.6667, 0.1211], ["N", 0.3333, 1.0, 0.1211], ["N", 0.1667, 0.1667, 0.1211], ["N", 0.3333, 0.5, 0.1211], ["N", 0.5, 0.8333, 0.1211], ["N", 0.5, 0.3333, 0.1211], ["N", 0.6667, 0.6667, 0.1211], ["N", 0.8333, 1.0, 0.1211], ["N", 0.6667, 0.1667, 0.1211], ["N", 0.8333, 0.5, 0.1211], ["N", 0.0, 0.8333, 0.1211], ["N", 1.0, 0.3333, 0.1211], ["Ga", 0.1667, 0.6667, 0.1617], ["Ga", 0.3333, 1.0, 0.1617], ["Ga", 0.1667, 0.1667, 0.1617], ["Ga", 0.3333, 0.5, 0.1617], ["Ga", 0.5, 0.8333, 0.1617], ["Ga", 0.5, 0.3333, 0.1617], ["Ga", 0.6667, 0.6667, 0.1617], ["Ga", 0.8333, 1.0, 0.1617], ["Ga", 0.6667, 0.1667, 0.1617], ["Ga", 0.8333, 0.5, 0.1617], ["Ga", 0.0, 0.8333, 0.1617], ["Ga", 1.0, 0.3333, 0.1617], ["N", 0.0, 0.5, 0.175], ["N", 0.1667, 0.8333, 0.175], ["N", 0.0, 0.0, 0.175], ["N", 0.1667, 0.3333, 0.175], ["N", 0.3333, 0.6667, 0.175], ["N", 0.3333, 0.1667, 0.175], ["N", 0.5, 0.5, 0.175], ["N", 0.6667, 0.8333, 0.175], ["N", 0.5, 0.0, 0.175], ["N", 0.6667, 0.3333, 0.175], ["N", 0.8333, 0.6667, 0.175], ["N", 0.8333, 0.1667, 0.175], ["Ga", 0.0, 0.5, 0.2156], ["Ga", 0.1667, 0.8333, 0.2156], ["Ga", 0.0, 0.0, 0.2156], ["Ga", 0.1667, 0.3333, 0.2156], ["Ga", 0.3333, 0.6667, 0.2156], ["Ga", 0.3333, 0.1667, 0.2156], ["Ga", 0.5, 0.5, 0.2156], ["Ga", 0.6667, 0.8333, 0.2156], ["Ga", 0.5, 0.0, 0.2156], ["Ga", 0.6667, 0.3333, 0.2156], ["Ga", 0.8333, 0.6667, 0.2156], ["Ga", 0.8333, 0.1667, 0.2156], ["N", 0.1667, 0.6667, 0.2289], ["N", 0.3333, 1.0, 0.2289], ["N", 0.1667, 0.1667, 0.2289], ["N", 0.3333, 0.5, 0.2289], ["N", 0.5, 0.8333, 0.2289], ["N", 0.5, 0.3333, 0.2289], ["N", 0.6667, 0.6667, 0.2289], ["N", 0.8333, 1.0, 0.2289], ["N", 0.6667, 0.1667, 0.2289], ["N", 0.8333, 0.5, 0.2289], ["N", 0.0, 0.8333, 0.2289], ["N", 1.0, 0.3333, 0.2289], ["H", 0.3333, 1.0, 0.2501], ["H", 0.1667, 0.1667, 0.2501], ["H", 0.3333, 0.5, 0.2501], ["H", 0.5, 0.8333, 0.2501], ["H", 0.6667, 0.6667, 0.2501], ["H", 0.6667, 0.1667, 0.2501], ["H", 0.8333, 0.5, 0.2501], ["H", 0.0, 0.8333, 0.2501], ["H", 1.0, 0.3333, 0.2501], ["O", 0.2652, 0.6106, 0.6201], ["Mg", 0.9843, 0.6326, 0.8101], ["Mg", 0.961, 0.9297, 0.8959], ["O", 0.5496, 0.5743, 0.722], ["Mg", 0.3355, 0.9955, 0.6385], ["O", 0.8871, 0.0203, 0.6574], ["O", 0.7984, 0.8231, 0.918], ["O", 0.0773, 0.8448, 0.9085], ["O", 0.5684, 0.045, 0.763], ["O", 0.0452, 0.3621, 0.9025], ["O", 0.6172, 0.8214, 0.7652], ["O", 0.6055, 0.4852, 0.9174], ["O", 0.1536, 0.38, 0.7965], ["Si", 0.6689, 0.565, 0.7424], ["Mg", 0.3404, 0.6901, 0.892], ["N", 0.7008, 0.3627, 0.6197], ["Mg", 0.1964, 0.9829, 0.94], ["O", 0.1767, 0.1526, 0.663], ["Mg", 0.883, 0.9706, 0.6957], ["Si", 0.9913, 0.4776, 0.8984], ["Si", 0.8304, 0.5188, 0.6319], ["O", 0.4519, 0.6103, 0.9117], ["Mg", 0.998, 0.049, 0.7988], ["Si", 0.8571, 0.7907, 0.8347], ["O", 0.9683, 0.3555, 0.685], ["O", 0.9092, 0.8384, 0.8013], ["O", 0.9406, 0.9111, 0.8565], ["N", 0.9672, 0.5138, 0.9316], ["Mg", 0.6589, 0.1733, 0.637], ["O", 0.6373, 0.1299, 0.9177], ["Mg", 0.1823, 0.4575, 0.7565], ["N", 0.8385, 0.6831, 0.9582], ["O", 0.3389, 0.3509, 0.9109], ["O", 0.8057, 0.139, 0.6187], ["N", 0.9347, 0.5758, 0.7048], ["O", 0.4563, 0.0012, 0.8158], ["O", 0.6267, 0.1954, 0.6981], ["Mg", 0.397, 0.3854, 0.7085], ["Mg", 0.1581, 0.5449, 0.8409], ["Mg", 0.7718, 0.4915, 0.9346], ["Si", 0.6712, 0.1811, 0.9502], ["Mg", 0.325, 0.6164, 0.6977], ["O", 0.4212, 0.8074, 0.7118], ["Mg", 0.1074, 0.281, 0.6787], ["O", 0.6924, 0.7416, 0.8302], ["Si", 0.2247, 0.3288, 0.8202], ["Mg", 0.5779, 0.9848, 0.6964], ["O", 0.3037, 0.4493, 0.6785], ["O", 0.8514, 0.6673, 0.6183], ["N", 0.1495, 0.3497, 0.9602], ["Si", 0.4533, 0.0446, 0.784], ["O", 0.8464, 0.4267, 0.8825], ["Mg", 0.5848, 0.3719, 0.7843], ["Mg", 0.8439, 0.2071, 0.7137], ["Mg", 0.292, 0.1726, 0.7578], ["Si", 0.0774, 0.1855, 0.7407], ["N", 0.0384, 0.6818, 0.7706], ["O", 0.2379, 0.9335, 0.8548], ["O", 0.1013, 0.8569, 0.7141], ["O", 0.1886, 0.8335, 0.9626], ["O", 0.5077, 0.3268, 0.6803], ["Mg", 0.6612, 0.7908, 0.7283], ["Mg", 0.1343, 0.1778, 0.9427], ["O", 0.9929, 0.5373, 0.6234], ["O", 0.8161, 0.1923, 0.9615], ["Si", 0.0485, 0.5241, 0.6944], ["Mg", 0.3243, 0.4735, 0.9416], ["Mg", 0.1551, 0.287, 0.8857], ["O", 0.9835, 0.2635, 0.7453], ["O", 0.2441, 0.325, 0.7407], ["O", 0.7673, 0.5153, 0.6619], ["N", 0.1693, 0.6459, 0.6705], ["Mg", 0.0033, 0.8462, 0.7606], ["Si", 0.7585, 0.0026, 0.6394], ["O", 0.369, 0.6948, 0.8523], ["O", 0.3787, 0.0804, 0.9177], ["O", 0.626, 0.3975, 0.826], ["N", 0.6855, 0.4218, 0.7407], ["Si", 0.9382, 0.7345, 0.706], ["O", 0.1909, 0.8064, 0.6218], ["Si", 0.2025, 0.7301, 0.7803], ["Mg", 0.4687, 0.3083, 0.9415], ["Mg", 0.896, 0.5435, 0.7463], ["O", 0.8572, 0.102, 0.7962], ["Si", 0.1698, 0.1485, 0.6304], ["O", 0.6392, 0.0055, 0.6576], ["O", 0.2999, 0.1698, 0.9612], ["Mg", 0.259, 0.8305, 0.6996], ["O", 0.1221, 0.1132, 0.9024], ["Si", 0.8524, 0.8449, 0.95], ["O", 0.4879, 0.4948, 0.6215], ["Mg", 0.5053, 0.6445, 0.8434], ["N", 0.3585, 0.0187, 0.6792], ["O", 0.1724, 0.2945, 0.6203], ["O", 0.6324, 0.5688, 0.7752], ["N", 0.0027, 0.9877, 0.9593], ["N", 0.6489, 0.3156, 0.9588], ["Mg", 0.9482, 0.2927, 0.8053], ["O", 0.1774, 0.373, 0.849], ["O", 0.4845, 0.5005, 0.9628], ["O", 0.3633, 0.1827, 0.7191], ["O", 0.4125, 0.8587, 0.9111], ["O", 0.1728, 0.1641, 0.8186], ["Mg", 0.3235, 0.4802, 0.6384], ["Si", 0.4827, 0.4854, 0.8985], ["Mg", 0.0769, 0.7718, 0.8716], ["O", 0.7018, 0.8294, 0.9636], ["O", 0.3985, 0.4162, 0.8184], ["O", 0.0387, 0.0041, 0.6172], ["Mg", 0.5682, 0.4094, 0.6444], ["O", 0.1212, 0.6099, 0.8796], ["Mg", 0.7366, 0.0282, 0.7641], ["O", 0.1531, 0.5352, 0.7196], ["Mg", 0.4511, 0.8304, 0.7538], ["O", 0.0578, 0.1366, 0.7075], ["Mg", 0.2733, 0.079, 0.8837], ["O", 0.3935, 0.2256, 0.8555], ["O", 0.3102, 0.8947, 0.7702], ["Mg", 0.1864, 0.0489, 0.6967], ["N", 0.4201, 0.176, 0.7854], ["O", 0.8993, 0.6685, 0.8421], ["Mg", 0.6966, 0.7504, 0.7903], ["Mg", 0.8844, 0.8429, 0.6406], ["O", 0.3099, 0.1482, 0.6188], ["O", 0.7164, 0.8593, 0.621], ["Mg", 0.7973, 0.4505, 0.8469], ["O", 0.1909, 0.7114, 0.8147], ["O", 0.2858, 0.6551, 0.7682], ["Mg", 0.0323, 0.7111, 0.9397], ["N", 0.7446, 0.9969, 0.7174], ["N", 0.0764, 0.0582, 0.7594], ["Si", 0.1584, 0.6551, 0.6361], ["Si", 0.4723, 0.0075, 0.9234], ["Mg", 0.3457, 0.8502, 0.8392], ["O", 0.4956, 0.0459, 0.6166], ["Si", 0.4653, 0.1727, 0.6947], ["Mg", 0.9904, 0.3514, 0.9434], ["N", 0.8256, 0.7224, 0.7329], ["O", 0.522, 0.0264, 0.9596], ["Si", 0.4899, 0.3802, 0.8429], ["N", 0.5213, 0.5051, 0.8657], ["Mg", 0.7202, 0.415, 0.6984], ["Mg", 0.6222, 0.6585, 0.9384], ["O", 0.9428, 0.4472, 0.8224], ["O", 0.9081, 0.811, 0.6797], ["Mg", 0.3152, 0.0901, 0.8249]]}, "structure_after_r2scan": {"lattice_angstrom": [[9.567, 5.524, 0.0], [-9.567, 5.524, 0.0], [0.0, 0.0, 48.184]], "sites_fractional": [["Ga", 0.9979, 0.4993, 0.5815], ["Ga", 0.1683, 0.829, 0.5824], ["Ga", 0.004, 0.9994, 0.5797], ["Ga", 0.1678, 0.3292, 0.5817], ["Ga", 0.3294, 0.6614, 0.5823], ["Ga", 0.336, 0.1637, 0.5806], ["Ga", 0.5015, 0.497, 0.5838], ["Ga", 0.6701, 0.8322, 0.583], ["Ga", 0.5019, 0.0044, 0.5822], ["Ga", 0.6698, 0.3304, 0.5831], ["Ga", 0.8346, 0.6661, 0.5803], ["Ga", 0.8299, 0.1607, 0.5823], ["N", 0.1651, 0.6628, 0.5686], ["N", 0.3298, 0.9945, 0.5682], ["N", 0.1695, 0.1669, 0.5674], ["N", 0.3339, 0.4978, 0.5695], ["N", 0.4995, 0.8308, 0.5711], ["N", 0.5024, 0.3316, 0.5693], ["N", 0.6664, 0.665, 0.5693], ["N", 0.8358, 0.9983, 0.5684], ["N", 0.67, 0.1666, 0.5677], ["N", 0.8356, 0.5001, 0.5679], ["N", 0.0037, 0.8316, 0.5686], ["N", 0.9998, 0.332, 0.5709], ["Ga", 0.1664, 0.6665, 0.5281], ["Ga", 0.3328, 0.9992, 0.5282], ["Ga", 0.1675, 0.167, 0.5276], ["Ga", 0.3339, 0.4997, 0.5288], ["Ga", 0.5001, 0.8334, 0.5293], ["Ga", 0.5009, 0.3336, 0.5288], ["Ga", 0.666, 0.6663, 0.5287], ["Ga", 0.8332, 0.9999, 0.5282], ["Ga", 0.6671, 0.1672, 0.5282], ["Ga", 0.8332, 0.4994, 0.528], ["Ga", 0.001, 0.833, 0.5281], ["Ga", 0.9996, 0.3329, 0.5289], ["N", 0.0, 0.5, 0.5151], ["N", 0.1667, 0.8333, 0.5151], ["N", 0.0, 0.0, 0.5151], ["N", 0.1667, 0.3333, 0.5151], ["N", 0.3333, 0.6667, 0.5151], ["N", 0.3333, 0.1667, 0.5151], ["N", 0.5, 0.5, 0.5151], ["N", 0.6667, 0.8333, 0.5151], ["N", 0.5, 0.0, 0.5151], ["N", 0.6667, 0.3333, 0.5151], ["N", 0.8333, 0.6667, 0.5151], ["N", 0.8333, 0.1667, 0.5151], ["Ga", 0.0, 0.5, 0.4745], ["Ga", 0.1667, 0.8333, 0.4745], ["Ga", 0.0, 0.0, 0.4745], ["Ga", 0.1667, 0.3333, 0.4745], ["Ga", 0.3333, 0.6667, 0.4745], ["Ga", 0.3333, 0.1667, 0.4745], ["Ga", 0.5, 0.5, 0.4745], ["Ga", 0.6667, 0.8333, 0.4745], ["Ga", 0.5, 0.0, 0.4745], ["Ga", 0.6667, 0.3333, 0.4745], ["Ga", 0.8333, 0.6667, 0.4745], ["Ga", 0.8333, 0.1667, 0.4745], ["N", 0.1667, 0.6667, 0.4612], ["N", 0.3333, 1.0, 0.4612], ["N", 0.1667, 0.1667, 0.4612], ["N", 0.3333, 0.5, 0.4612], ["N", 0.5, 0.8333, 0.4612], ["N", 0.5, 0.3333, 0.4612], ["N", 0.6667, 0.6667, 0.4612], ["N", 0.8333, 1.0, 0.4612], ["N", 0.6667, 0.1667, 0.4612], ["N", 0.8333, 0.5, 0.4612], ["N", 0.0, 0.8333, 0.4612], ["N", 1.0, 0.3333, 0.4612], ["Ga", 0.1667, 0.6667, 0.4206], ["Ga", 0.3333, 1.0, 0.4206], ["Ga", 0.1667, 0.1667, 0.4206], ["Ga", 0.3333, 0.5, 0.4206], ["Ga", 0.5, 0.8333, 0.4206], ["Ga", 0.5, 0.3333, 0.4206], ["Ga", 0.6667, 0.6667, 0.4206], ["Ga", 0.8333, 1.0, 0.4206], ["Ga", 0.6667, 0.1667, 0.4206], ["Ga", 0.8333, 0.5, 0.4206], ["Ga", 0.0, 0.8333, 0.4206], ["Ga", 1.0, 0.3333, 0.4206], ["N", 0.0, 0.5, 0.4073], ["N", 0.1667, 0.8333, 0.4073], ["N", 0.0, 0.0, 0.4073], ["N", 0.1667, 0.3333, 0.4073], ["N", 0.3333, 0.6667, 0.4073], ["N", 0.3333, 0.1667, 0.4073], ["N", 0.5, 0.5, 0.4073], ["N", 0.6667, 0.8333, 0.4073], ["N", 0.5, 0.0, 0.4073], ["N", 0.6667, 0.3333, 0.4073], ["N", 0.8333, 0.6667, 0.4073], ["N", 0.8333, 0.1667, 0.4073], ["Ga", 0.0, 0.5, 0.3667], ["Ga", 0.1667, 0.8333, 0.3667], ["Ga", 0.0, 0.0, 0.3667], ["Ga", 0.1667, 0.3333, 0.3667], ["Ga", 0.3333, 0.6667, 0.3667], ["Ga", 0.3333, 0.1667, 0.3667], ["Ga", 0.5, 0.5, 0.3667], ["Ga", 0.6667, 0.8333, 0.3667], ["Ga", 0.5, 0.0, 0.3667], ["Ga", 0.6667, 0.3333, 0.3667], ["Ga", 0.8333, 0.6667, 0.3667], ["Ga", 0.8333, 0.1667, 0.3667], ["N", 0.1667, 0.6667, 0.3534], ["N", 0.3333, 1.0, 0.3534], ["N", 0.1667, 0.1667, 0.3534], ["N", 0.3333, 0.5, 0.3534], ["N", 0.5, 0.8333, 0.3534], ["N", 0.5, 0.3333, 0.3534], ["N", 0.6667, 0.6667, 0.3534], ["N", 0.8333, 1.0, 0.3534], ["N", 0.6667, 0.1667, 0.3534], ["N", 0.8333, 0.5, 0.3534], ["N", 0.0, 0.8333, 0.3534], ["N", 1.0, 0.3333, 0.3534], ["H", 0.3333, 1.0, 0.3322], ["H", 0.1667, 0.1667, 0.3322], ["H", 0.3333, 0.5, 0.3322], ["H", 0.5, 0.8333, 0.3322], ["H", 0.6667, 0.6667, 0.3322], ["H", 0.6667, 0.1667, 0.3322], ["H", 0.8333, 0.5, 0.3322], ["H", 0.0, 0.8333, 0.3322], ["H", 1.0, 0.3333, 0.3322], ["Ga", 0.998, 0.5005, 0.003], ["Ga", 0.1669, 0.8394, 0.9997], ["Ga", 0.004, 0.0029, 0.9985], ["Ga", 0.1648, 0.3349, 0.9983], ["Ga", 0.3321, 0.6663, 0.0067], ["Ga", 0.3283, 0.1702, 0.9992], ["Ga", 0.5011, 0.5034, 0.0006], ["Ga", 0.6727, 0.8345, 0.0008], ["Ga", 0.4957, 0.0028, 0.9999], ["Ga", 0.664, 0.3364, 0.9978], ["Ga", 0.8349, 0.6706, 0.9969], ["Ga", 0.8309, 0.1671, 0.0011], ["N", 0.165, 0.6676, 0.0134], ["N", 0.334, 0.005, 0.0134], ["N", 0.1646, 0.1701, 0.0139], ["N", 0.3322, 0.5007, 0.0144], ["N", 0.5009, 0.8363, 0.012], ["N", 0.4989, 0.3346, 0.013], ["N", 0.6681, 0.6669, 0.0141], ["N", 0.8355, 0.0045, 0.0136], ["N", 0.6634, 0.1674, 0.0133], ["N", 0.8323, 0.502, 0.0122], ["N", 0.0001, 0.8341, 0.0138], ["N", 0.9968, 0.3347, 0.0137], ["Ga", 0.1651, 0.6674, 0.0548], ["Ga", 0.3334, 0.0015, 0.0536], ["Ga", 0.166, 0.1663, 0.0535], ["Ga", 0.3332, 0.4977, 0.0546], ["Ga", 0.5025, 0.8359, 0.0541], ["Ga", 0.4996, 0.3327, 0.0532], ["Ga", 0.6676, 0.6662, 0.0537], ["Ga", 0.8351, 0.0011, 0.0537], ["Ga", 0.6664, 0.1676, 0.0535], ["Ga", 0.8317, 0.5007, 0.0533], ["Ga", 0.9991, 0.8334, 0.0533], ["Ga", 0.0, 0.3328, 0.0541], ["N", 0.0, 0.5, 0.0672], ["N", 0.1667, 0.8333, 0.0672], ["N", 0.0, 0.0, 0.0672], ["N", 0.1667, 0.3333, 0.0672], ["N", 0.3333, 0.6667, 0.0672], ["N", 0.3333, 0.1667, 0.0672], ["N", 0.5, 0.5, 0.0672], ["N", 0.6667, 0.8333, 0.0672], ["N", 0.5, 0.0, 0.0672], ["N", 0.6667, 0.3333, 0.0672], ["N", 0.8333, 0.6667, 0.0672], ["N", 0.8333, 0.1667, 0.0672], ["Ga", 0.0, 0.5, 0.1078], ["Ga", 0.1667, 0.8333, 0.1078], ["Ga", 0.0, 0.0, 0.1078], ["Ga", 0.1667, 0.3333, 0.1078], ["Ga", 0.3333, 0.6667, 0.1078], ["Ga", 0.3333, 0.1667, 0.1078], ["Ga", 0.5, 0.5, 0.1078], ["Ga", 0.6667, 0.8333, 0.1078], ["Ga", 0.5, 0.0, 0.1078], ["Ga", 0.6667, 0.3333, 0.1078], ["Ga", 0.8333, 0.6667, 0.1078], ["Ga", 0.8333, 0.1667, 0.1078], ["N", 0.1667, 0.6667, 0.1211], ["N", 0.3333, 1.0, 0.1211], ["N", 0.1667, 0.1667, 0.1211], ["N", 0.3333, 0.5, 0.1211], ["N", 0.5, 0.8333, 0.1211], ["N", 0.5, 0.3333, 0.1211], ["N", 0.6667, 0.6667, 0.1211], ["N", 0.8333, 1.0, 0.1211], ["N", 0.6667, 0.1667, 0.1211], ["N", 0.8333, 0.5, 0.1211], ["N", 0.0, 0.8333, 0.1211], ["N", 1.0, 0.3333, 0.1211], ["Ga", 0.1667, 0.6667, 0.1617], ["Ga", 0.3333, 1.0, 0.1617], ["Ga", 0.1667, 0.1667, 0.1617], ["Ga", 0.3333, 0.5, 0.1617], ["Ga", 0.5, 0.8333, 0.1617], ["Ga", 0.5, 0.3333, 0.1617], ["Ga", 0.6667, 0.6667, 0.1617], ["Ga", 0.8333, 1.0, 0.1617], ["Ga", 0.6667, 0.1667, 0.1617], ["Ga", 0.8333, 0.5, 0.1617], ["Ga", 0.0, 0.8333, 0.1617], ["Ga", 1.0, 0.3333, 0.1617], ["N", 0.0, 0.5, 0.175], ["N", 0.1667, 0.8333, 0.175], ["N", 0.0, 0.0, 0.175], ["N", 0.1667, 0.3333, 0.175], ["N", 0.3333, 0.6667, 0.175], ["N", 0.3333, 0.1667, 0.175], ["N", 0.5, 0.5, 0.175], ["N", 0.6667, 0.8333, 0.175], ["N", 0.5, 0.0, 0.175], ["N", 0.6667, 0.3333, 0.175], ["N", 0.8333, 0.6667, 0.175], ["N", 0.8333, 0.1667, 0.175], ["Ga", 0.0, 0.5, 0.2156], ["Ga", 0.1667, 0.8333, 0.2156], ["Ga", 0.0, 0.0, 0.2156], ["Ga", 0.1667, 0.3333, 0.2156], ["Ga", 0.3333, 0.6667, 0.2156], ["Ga", 0.3333, 0.1667, 0.2156], ["Ga", 0.5, 0.5, 0.2156], ["Ga", 0.6667, 0.8333, 0.2156], ["Ga", 0.5, 0.0, 0.2156], ["Ga", 0.6667, 0.3333, 0.2156], ["Ga", 0.8333, 0.6667, 0.2156], ["Ga", 0.8333, 0.1667, 0.2156], ["N", 0.1667, 0.6667, 0.2289], ["N", 0.3333, 1.0, 0.2289], ["N", 0.1667, 0.1667, 0.2289], ["N", 0.3333, 0.5, 0.2289], ["N", 0.5, 0.8333, 0.2289], ["N", 0.5, 0.3333, 0.2289], ["N", 0.6667, 0.6667, 0.2289], ["N", 0.8333, 1.0, 0.2289], ["N", 0.6667, 0.1667, 0.2289], ["N", 0.8333, 0.5, 0.2289], ["N", 0.0, 0.8333, 0.2289], ["N", 1.0, 0.3333, 0.2289], ["H", 0.3333, 1.0, 0.2501], ["H", 0.1667, 0.1667, 0.2501], ["H", 0.3333, 0.5, 0.2501], ["H", 0.5, 0.8333, 0.2501], ["H", 0.6667, 0.6667, 0.2501], ["H", 0.6667, 0.1667, 0.2501], ["H", 0.8333, 0.5, 0.2501], ["H", 0.0, 0.8333, 0.2501], ["H", 1.0, 0.3333, 0.2501], ["O", 0.2693, 0.6125, 0.62], ["Mg", 0.9911, 0.6212, 0.8111], ["Mg", 0.9677, 0.9322, 0.8968], ["O", 0.5625, 0.5787, 0.7235], ["Mg", 0.3335, 0.996, 0.6381], ["O", 0.8751, 0.0029, 0.6582], ["O", 0.8018, 0.8297, 0.9183], ["O", 0.0784, 0.8433, 0.9097], ["O", 0.575, 0.0448, 0.7637], ["O", 0.0408, 0.3607, 0.9028], ["O", 0.6276, 0.8243, 0.7668], ["O", 0.6072, 0.4871, 0.9178], ["O", 0.1617, 0.3797, 0.7976], ["Si", 0.6844, 0.568, 0.743], ["Mg", 0.3446, 0.6953, 0.8934], ["N", 0.705, 0.3628, 0.6209], ["Mg", 0.2013, 0.9852, 0.9394], ["O", 0.1743, 0.1567, 0.6634], ["Mg", 0.8926, 0.9707, 0.6966], ["Si", 0.0028, 0.4889, 0.9017], ["Si", 0.8348, 0.5198, 0.6326], ["O", 0.4569, 0.6141, 0.9121], ["Mg", 0.0107, 0.0523, 0.7986], ["Si", 0.8742, 0.7933, 0.835], ["O", 0.9827, 0.3586, 0.6856], ["O", 0.9242, 0.8427, 0.8021], ["O", 0.9607, 0.9073, 0.8578], ["N", 0.9829, 0.5178, 0.9362], ["Mg", 0.6551, 0.1696, 0.6409], ["O", 0.6423, 0.1307, 0.9183], ["Mg", 0.1945, 0.4602, 0.7578], ["N", 0.8405, 0.6869, 0.958], ["O", 0.3413, 0.3552, 0.9116], ["O", 0.7998, 0.1316, 0.62], ["N", 0.9461, 0.5774, 0.7051], ["O", 0.471, 0.0048, 0.8168], ["O", 0.627, 0.194, 0.6938], ["Mg", 0.4125, 0.392, 0.7099], ["Mg", 0.1693, 0.5473, 0.8429], ["Mg", 0.7796, 0.4879, 0.9302], ["Si", 0.6749, 0.1846, 0.9506], ["Mg", 0.34, 0.6239, 0.6987], ["O", 0.43, 0.8145, 0.7127], ["Mg", 0.1275, 0.2948, 0.6812], ["O", 0.7104, 0.7497, 0.8318], ["Si", 0.2345, 0.3299, 0.8212], ["Mg", 0.5929, 0.9887, 0.698], ["O", 0.3196, 0.4586, 0.6791], ["O", 0.8547, 0.6677, 0.6186], ["N", 0.1549, 0.3515, 0.9609], ["Si", 0.4624, 0.0466, 0.7851], ["O", 0.8517, 0.4565, 0.8892], ["Mg", 0.5944, 0.3764, 0.7858], ["Mg", 0.8736, 0.2086, 0.7148], ["Mg", 0.3069, 0.1741, 0.7578], ["Si", 0.0925, 0.1905, 0.7419], ["N", 0.046, 0.6743, 0.7717], ["O", 0.2506, 0.9391, 0.856], ["O", 0.1145, 0.8575, 0.7168], ["O", 0.1941, 0.84, 0.9633], ["O", 0.5108, 0.3313, 0.6801], ["Mg", 0.676, 0.794, 0.7303], ["Mg", 0.1432, 0.1814, 0.9432], ["O", 0.9977, 0.5389, 0.6237], ["O", 0.817, 0.1913, 0.9623], ["Si", 0.0608, 0.5276, 0.6949], ["Mg", 0.3279, 0.4793, 0.9419], ["Mg", 0.158, 0.2893, 0.8866], ["O", 0.0003, 0.2698, 0.7473], ["O", 0.2582, 0.3296, 0.7411], ["O", 0.7751, 0.5212, 0.6626], ["N", 0.1792, 0.6496, 0.6706], ["Mg", 0.0208, 0.8472, 0.7607], ["Si", 0.7505, 0.9913, 0.6399], ["O", 0.3802, 0.7036, 0.8542], ["O", 0.3836, 0.0806, 0.9179], ["O", 0.6392, 0.4039, 0.8279], ["N", 0.6971, 0.4225, 0.7408], ["Si", 0.953, 0.7373, 0.7071], ["O", 0.193, 0.8067, 0.6217], ["Si", 0.2116, 0.7291, 0.7814], ["Mg", 0.4747, 0.316, 0.9421], ["Mg", 0.9083, 0.536, 0.7466], ["O", 0.8676, 0.1032, 0.7974], ["Si", 0.1684, 0.1516, 0.6308], ["O", 0.6288, 0.9897, 0.6579], ["O", 0.3064, 0.1727, 0.9615], ["Mg", 0.2697, 0.8366, 0.6995], ["O", 0.1298, 0.1156, 0.9035], ["Si", 0.8553, 0.8495, 0.9502], ["O", 0.49, 0.4954, 0.6215], ["Mg", 0.5289, 0.6682, 0.8473], ["N", 0.3526, 0.0207, 0.6783], ["O", 0.175, 0.2988, 0.6203], ["O", 0.6515, 0.5746, 0.776], ["N", 0.0061, 0.9918, 0.9597], ["N", 0.6553, 0.321, 0.9585], ["Mg", 0.9575, 0.2928, 0.8077], ["O", 0.1903, 0.3771, 0.8502], ["O", 0.4872, 0.505, 0.9633], ["O", 0.3717, 0.1843, 0.7189], ["O", 0.4182, 0.8558, 0.915], ["O", 0.1788, 0.164, 0.8206], ["Mg", 0.3287, 0.4847, 0.639], ["Si", 0.4851, 0.488, 0.8986], ["Mg", 0.0825, 0.7804, 0.8718], ["O", 0.7045, 0.8323, 0.964], ["O", 0.4067, 0.412, 0.8183], ["O", 0.0365, 0.0074, 0.6177], ["Mg", 0.5748, 0.4165, 0.6449], ["O", 0.1303, 0.6146, 0.8822], ["Mg", 0.7449, 0.0314, 0.7655], ["O", 0.1662, 0.538, 0.7198], ["Mg", 0.461, 0.8332, 0.7548], ["O", 0.0629, 0.1429, 0.7084], ["Mg", 0.2838, 0.0868, 0.8836], ["O", 0.4059, 0.2327, 0.8567], ["O", 0.3161, 0.8957, 0.7724], ["Mg", 0.1881, 0.0467, 0.697], ["N", 0.4312, 0.1794, 0.7867], ["O", 0.911, 0.6678, 0.8424], ["Mg", 0.7098, 0.7541, 0.7915], ["Mg", 0.89, 0.8416, 0.642], ["O", 0.3064, 0.1479, 0.6189], ["O", 0.7113, 0.8517, 0.6206], ["Mg", 0.8066, 0.4549, 0.8506], ["O", 0.1995, 0.7086, 0.8159], ["O", 0.298, 0.6574, 0.7692], ["Mg", 0.0343, 0.7149, 0.9412], ["N", 0.7572, 0.0002, 0.719], ["N", 0.0911, 0.0611, 0.7598], ["Si", 0.1639, 0.6573, 0.6364], ["Si", 0.4769, 0.009, 0.9244], ["Mg", 0.3535, 0.8543, 0.8396], ["O", 0.4979, 0.0534, 0.6171], ["Si", 0.4659, 0.174, 0.693], ["Mg", 0.9917, 0.3437, 0.9438], ["N", 0.8382, 0.7273, 0.7331], ["O", 0.5256, 0.0326, 0.9606], ["Si", 0.4999, 0.3868, 0.8433], ["N", 0.5273, 0.5112, 0.8661], ["Mg", 0.7282, 0.414, 0.6986], ["Mg", 0.6281, 0.6601, 0.9384], ["O", 0.9534, 0.4431, 0.8275], ["O", 0.936, 0.8214, 0.6803], ["Mg", 0.3276, 0.0972, 0.8257]]}, "definitions": "The barrier for holes is the channel's valence edge less the insulator's, and that for electrons is the insulator's conduction edge less the channel's. By our own rule, the glass's valence edge passes over one filled level for every 20 anions, which in oxides usually puts it 0.2 to 0.7 eV under the highest, and with nitrogen can put it further. Its conduction edge passes over up to as many empty levels that are spread over fewer than ten atoms.", "run_times": ["r²SCAN and HSE06 on the channel's crystal (4 atoms): 11 s on 16 vCPUs (Intel Xeon).", "melt, quench and vibrations of the glass with PET-MAD, 6 runs (131 atoms): 1,173 to 3,138 s each on 4 vCPUs (AMD EPYC, Intel Xeon).", "r²SCAN relaxation of the glass in the DFT code, 6 runs (131 atoms): 105 to 505 s each on 16 vCPUs (AMD EPYC, Intel Xeon).", "levels of the glass in the DFT code, once with HSE06 and twice with dielectric-dependent PBE0, 6 runs (131 atoms): 278 to 562 s each on 16 vCPUs (AMD EPYC, Intel Xeon).", "melt and quench of the insulator on the channel with PET-MAD, 10 runs (314 atoms): 866 to 1,285 s each on 16 vCPUs (AMD EPYC, Intel Xeon).", "r²SCAN relaxation of the stack in the DFT code, 10 runs (404 atoms): 358 to 999 s each on 16 vCPUs (AMD EPYC, Intel Xeon)."]}